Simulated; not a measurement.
{"formula": "Pd4AuIn3", "space_group": "P4/mmm", "property": "plasma frequency and Fermi velocity", "method": {"name": "r²SCAN", "program": "The DFT code and BoltzTraP2 26.3.1", "known_error": "In our tests on 28 metals, its plasma frequencies missed the measured ones by 13% in the median and were mostly too high, most of all in the magnets Fe and FeSn, at 1.7 and 2.6 times the measured."}, "notes": ["BoltzTraP2 interpolated the bands from 360 irreducible k-points. The sums over the Fermi surface are at 300 K, without spin–orbit coupling. The plasma frequency is Drude's, unscreened. All electrons are taken to have one mean free path λ, which isn't calculated. Correlations that make electrons heavier are left out."], "structure": {"cell": {"a": 4.516, "c": 6.685}, "sites": [["Pd", "4i", 0, 0.5, 0.2563], ["Au", "1a", 0, 0, 0], ["In", "1b", 0, 0, 0.5], ["In", "1c", 0.5, 0.5, 0], ["In", "1d", 0.5, 0.5, 0.5]], "relaxed_in": "r²SCAN", "starting_structure": "a calculated one from the Alexandria database"}, "values": {"plasma_frequency_eV": 6.61, "rms_fermi_velocity_1e5_m_per_s": 9.11, "resistivity_times_mean_free_path_1e-16_ohm_m2": 10.5, "lowest_plasma_frequency_eV": 6.4, "highest_plasma_frequency_eV": 6.71, "resistivity_times_mean_free_path_along_best_axis_1e-16_ohm_m2": 10.0, "resistivity_times_mean_free_path_along_worst_axis_1e-16_ohm_m2": 11.6}, "ground_state": {"method": "r²SCAN", "program": "dft", "energy_above_hull_meV_per_atom": 16, "magnetic_order": "none"}, "notes_on_the_results": {"notes": ["The plasma frequency is 6.71 eV in the ab plane and 6.40 along c, with a root mean square of 6.61. On their own k-mesh, these sums have 0.34 states per eV and atom at the Fermi level.", "The resistivity times λ is 10.0 × 10⁻¹⁶ Ω m² in the ab plane and 11.6 along c, with a harmonic mean of 10.5.", "The remaining notes are on the crystal's structure and ground state.", "The crystal's relaxation began in space group Pmma with 16 atoms in the primitive cell, and ended within 0.03 Å of the higher symmetry of space group P4/mmm."]}, "run_times": {"this_property": ["r²SCAN single point with band energies, 2 runs (8 atoms, 288 k-points): 19 s (bands at 160 k-points) and 21 s (bands at 63 k-points) on 4 vCPUs (Intel Xeon).", "r²SCAN single point with band energies, 3 runs (8 atoms, 288 k-points): from 6 s (bands at 360 k-points) to 19 s (bands at 320 k-points) on 16 vCPUs, summing to 40 s.", "BoltzTraP2, band interpolation and Boltzmann transport, 3 runs (8 atoms, 6 bands): from 17 s (160 irreducible k-points) to 18 s (63 irreducible k-points) on 4 vCPUs (Intel Xeon), summing to 52 s.", "Together these used 17 vCPU-minutes."]}}